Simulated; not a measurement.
{"formula": "Cu2Ti3V(PO4)6", "space_group": "P1", "property": "relaxed structure and formation energy", "method": {"name": "r²SCAN+U (U = 1.4 eV on Ti and 1 eV on V)", "program": "dft", "known_error": "On oxides and halides with a U in our tests, it missed measured formation enthalpies by 0.03 eV per atom and volumes by 1% on average. Its competing phases and elements may have used one too. Put on one zero, their energies agreed within 0.13 meV per atom in nine of ten, but about one magnetic run in fifty ended in another state."}, "notes": ["A learned potential took the relaxation's first steps, and DFT finished it. No distortion of lower symmetry was looked for, except any that an order of spins or orbitals brings, so the crystal may be unstable against one.", "The hull is built from a list of measured and predicted phases of these elements, in the same method. Most of those were relaxed by a learned potential and then loosely by DFT, which in a few left the potential's cell as it was.", "The energies of the metals with a U, and of O₂, F₂ and Cl₂, each have a shift that is fitted to measured formation enthalpies.", "The states at the Fermi level are averaged over about 0.1 eV.", "A label such as Cu1 counts that element's sites, in the structure's order.", "The formation energy is relative to fcc Cu, Ti's fitted energy, V's fitted energy, black P (measured enthalpies usually start from red P or else from white P, which lies higher) and O₂'s fitted energy.", "r²SCAN binds monovalent Cu in oxides too weakly against divalent Cu and the metal, by about 0.1 eV for each Cu atom in our test against measurement. So it makes Cu₂O unstable against CuO and Cu, though the real one is stable.", "r²SCAN+U can choose the wrong magnetic order, or give one to a crystal that really has none.", "With a U, an order of the d orbitals can distort a crystal far more than it really does."], "caution": "Some of these results are doubtful; see the notes after them.", "structure": {"cell": {"a": 8.489, "b": 8.556, "c": 8.588, "alpha": 60.17, "beta": 60.67, "gamma": 60.35}, "sites": [["Cu", "1a", 0, 0, 0], ["Cu", "1a", 0.4791, 0.5616, 0.3564], ["Ti", "1a", 0.075, 0.6428, 0.6507], ["Ti", "1a", 0.5687, 0.1437, 0.1456], ["Ti", "1a", 0.9158, 0.3629, 0.3722], ["V", "1a", 0.4228, 0.862, 0.8563], ["P", "1a", 0.2374, 0.9727, 0.2449], ["P", "1a", 0.2405, 0.5455, 0.9688], ["P", "1a", 0.2545, 0.2555, 0.5381], ["P", "1a", 0.7441, 0.7534, 0.4664], ["P", "1a", 0.7522, 0.4553, 0.0374], ["P", "1a", 0.7545, 0.0356, 0.7584], ["O", "1a", 0.0613, 0.1267, 0.3129], ["O", "1a", 0.0647, 0.4983, 0.1296], ["O", "1a", 0.0744, 0.3175, 0.4932], ["O", "1a", 0.2262, 0.9564, 0.0811], ["O", "1a", 0.229, 0.7383, 0.9537], ["O", "1a", 0.2409, 0.0939, 0.727], ["O", "1a", 0.2469, 0.5647, 0.779], ["O", "1a", 0.2534, 0.7766, 0.4087], ["O", "1a", 0.2658, 0.425, 0.5478], ["O", "1a", 0.421, 0.01, 0.1888], ["O", "1a", 0.4235, 0.3827, 0.0081], ["O", "1a", 0.4324, 0.1991, 0.375], ["O", "1a", 0.5629, 0.8026, 0.626], ["O", "1a", 0.5677, 0.6165, 0.0131], ["O", "1a", 0.5744, 0, 0.8111], ["O", "1a", 0.7424, 0.4286, 0.2354], ["O", "1a", 0.7464, 0.5909, 0.4338], ["O", "1a", 0.7499, 0.923, 0.2783], ["O", "1a", 0.7564, 0.2254, 0.5964], ["O", "1a", 0.7665, 0.0441, 0.9286], ["O", "1a", 0.7666, 0.2636, 0.0488], ["O", "1a", 0.9227, 0.6968, 0.5117], ["O", "1a", 0.9311, 0.4982, 0.8799], ["O", "1a", 0.9354, 0.8729, 0.7005]], "relaxed_in": "r²SCAN+U (U = 1.4 eV on Ti and 1 eV on V)", "before_relaxation": {"source": "a calculated one from the Materials Project", "space_group": "R3", "cell": {"a": 8.604, "c": 21.089}, "sites": [["Cu", "3a", 0, 0, 0], ["Cu", "3a", 0, 0, 0.4992], ["Ti", "3a", 0, 0, 0.1411], ["Ti", "3a", 0, 0, 0.3573], ["Ti", "3a", 0, 0, 0.6411], ["V", "3a", 0, 0, 0.8568], ["P", "9b", 0.0438, 0.6683, 0.9156], ["P", "9b", 0.0449, 0.3781, 0.4162], ["O", "9b", 0.0064, 0.8157, 0.1895], ["O", "9b", 0.0066, 0.1902, 0.6897], ["O", "9b", 0.0241, 0.1889, 0.4174], ["O", "9b", 0.0236, 0.8365, 0.9174], ["O", "9b", 0.1469, 0.473, 0.4762], ["O", "9b", 0.1496, 0.675, 0.9753], ["O", "9b", 0.1673, 0.6894, 0.2474], ["O", "9b", 0.1684, 0.4775, 0.7475]]}}, "values": {"formation_energy_eV_per_atom": -2.548, "energy_above_hull_meV_per_atom": 11, "band_gap_eV": 0.0, "states_at_fermi_level_per_eV_per_atom": 0.23, "unenhanced_sommerfeld_coefficient_mJ_per_K2_per_mol_of_atoms": 0.54, "density_g_per_cm3": 3.33, "volume_Å3_per_atom": 12.36, "magnetic_order": "ferrimagnetic", "kind_of_order_is_decided_in_this_method": false, "net_moment_μB_per_formula_unit": 1.0, "dimensions_of_bonding": 3, "is_polar": true, "nearest_neighbours_Å": {"P–O": 1.51, "Ti–O": 1.87, "V–O": 1.92, "Cu–O": 1.94}, "neighbours": {"Cu1": "6 O at 2.16 to 2.35 Å", "Cu2": "5 O (3 at 1.94 to 2.15 and 2 at 2.51 to 2.80 Å) [4 more O at 3.18 to 3.24 Å]", "Ti1, Ti2 and Ti3": "6 O at 1.87 to 2.05 Å [TiO₆ octahedron, angles 78 to 99°]", "V": "6 O at 1.92 to 2.06 Å [VO₆ octahedron, angles 79 to 97°]", "P1, P2, P3, P4, P5 and P6": "4 O at 1.51 to 1.56 Å", "O1, O2, O3, O7, O10, O11, O12, O19, O22, O23 and O24": "1 P at 1.51 to 1.54 Å and 1 Ti at 1.87 to 1.95 Å (P–O–Ti 140 to 161°)", "O4, O5 and O6": "1 P at 1.52 to 1.55 Å, 1 V at 2.00 to 2.06 Å and 1 Cu at 2.16 to 2.32 Å", "O8, O9, O16 and O20": "1 P at 1.54 to 1.56 Å, 1 Cu at 1.94 to 2.16 Å and 1 Ti at 2.02 to 2.05 Å", "O13 and O15": "1 P at 1.51 Å and 1 V at 1.92 to 1.94 Å (P–O–V 153 to 157°)", "O14": "1 P at 1.51 Å, 1 V at 2.00 Å (P–O–V 151°) and 1 Cu at 2.51 Å", "O17": "1 P at 1.54 Å, 1 Ti at 1.91 Å (P–O–Ti 142°) and 1 Cu at 2.80 Å", "O18 and O21": "1 P at 1.54 Å, 1 Ti at 1.98 to 2.01 Å and 1 Cu at 2.21 to 2.35 Å"}, "shortest_distances_of_other_pairs_Å": {"Cu–P": 2.81, "Cu–V": 2.95, "Cu–Ti": 3.01}, "lowest_mixture_of_other_formulas": [{"formula": "TiP2O7", "space_group": "P2_1/c", "share_of_atoms": 0.417, "formation_energy_eV_per_atom": -2.761, "structure_is_by_analogy": true}, {"formula": "CuTi2O2(PO4)2", "space_group": "P2_1/c", "share_of_atoms": 0.312, "formation_energy_eV_per_atom": -2.626, "structure_is_from": "OQMD"}, {"formula": "VPO4", "space_group": "Cmcm", "share_of_atoms": 0.167, "formation_energy_eV_per_atom": -2.574, "structure_is_from": "the Materials Project"}, {"formula": "Cu3(PO4)2", "space_group": "P-1", "share_of_atoms": 0.09, "formation_energy_eV_per_atom": -1.758, "structure_is_from": "the Materials Project"}, {"formula": "Cu", "share_of_atoms": 0.014}], "energy_above_that_mixture_meV_per_atom": 11}, "notes_on_the_results": {"notes": ["The crystal's relaxation moved far from the starting structure.", "The crystal's relaxation began in space group R3 with 36 atoms in the primitive cell, and didn't keep that symmetry.", "Through its 6 O, Cu1 shares faces with 1 Ti and 1 V, and corners with 6 P. Through its 5 O, Cu2 shares edges with 2 Ti and 1 P, and corners with 1 V and 3 P. Through their 6 O, Ti1 and Ti3 each share an edge with 1 Cu, and corners with 6 P. Through its 6 O, Ti2 shares a face with 1 Cu, and corners with 6 P. Through its 6 O, V shares a face with 1 Cu, and corners with 1 Cu and 6 P. Through their 4 O, P1, P3 and P4 each share corners with 2 Cu, 3 Ti and 1 V. Through their 4 O, P2 and P6 each share corners with 1 Cu, 3 Ti and 1 V. Through its 4 O, P5 shares an edge with 1 Cu, and corners with 1 Cu, 3 Ti and 1 V.", "No other structure of this formula was found to lie lower.", "The magnetic order is undecided, since the lowest states are too close to rank with confidence.", "Occupations of the d shells' natural orbitals, out of 1 for each spin, with U = 1.4 eV on Ti and 1 eV on V: Ti2, 0.27 × 2, 0.18, 0.17, 0.14 in both spins; Ti3, 0.27 × 2, 0.18, 0.17, 0.15 in both spins; Ti1, 0.28, 0.26, 0.18, 0.17, 0.15 in both spins; V, majority 0.98, 0.89, 0.24, 0.22, 0.15 and minority 0.21, 0.20, 0.11, 0.08, 0.07.", "The electrons with a U may settle in several states, and this is the lowest that a search found in this cell. The orbitals with a U have less symmetry than the starting structure, and the atoms were free to follow.", "Any gap is under 0.05 eV. Its Fermi level lies less than 0.1 eV below a gap of about 1.1 eV, with 1 hole between them for every 36 atoms.", "The crystal comes out as a metal with its U, which suits insulators: a U favours moments, and an order of charges or orbitals that would open a gap can be missed."]}, "run_times": {"relaxation_and_ground_state": ["The learned potential PET-OMat, first guess at the structure, which DFT may not use (36 atoms): 14 s on 4 vCPUs (AMD EPYC).", "r²SCAN+U single point (36 atoms, 3×3×3 k-mesh, spin-polarised): 69 s on 16 vCPUs (AMD EPYC).", "r²SCAN+U search for the lowest filling of the orbitals, 3 runs (36 atoms, spin-polarised, light settings): from 1.8 min (8 k-points) to 11 min (9 k-points) on 4 vCPUs (AMD EPYC), summing to 19 min.", "r²SCAN+U single point, 48 runs: from 28 s (36 atoms, 4×4×4 k-mesh, light settings) to 11 min (72 atoms, 108 k-points, spin-polarised) on 16 vCPUs (AMD EPYC), summing to 2.1 h.", "r²SCAN+U relaxation, 3 runs (36 atoms): from 3.4 min (108 k-points, 10 steps) to 14 min (108 k-points, spin-polarised, 19 steps) on 16 vCPUs (AMD EPYC), summing to 29 min.", "r²SCAN+U single point with band energies, 2 runs (36 atoms, 6×6×6 k-mesh, spin-polarised): 3.7 min (bands at 29 k-points) and 6.2 min (bands at 260 k-points) on 16 vCPUs (AMD EPYC).", "Together these used 46 vCPU-hours."]}}